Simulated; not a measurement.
{"formula": "TcI2Cl2", "space_group": "Immm", "property": "relaxed structure and formation energy", "method": {"name": "r²SCAN+rVV10", "program": "dft", "known_error": "On crystals of molecules or chains in our tests, it missed measured formation enthalpies by 0.07 eV per atom and volumes by 3% on average. Its competing phases and elements may have used any of our builds. Put on one zero, their energies agreed within 0.13 meV per atom in nine of ten, but about one magnetic run in fifty ended in another state."}, "notes": ["The values with spin–orbit coupling rest on a further run, with no atom moved and the spins started along c. All the others leave it out.", "The hull is built from a list of measured and predicted phases of these elements, in the same method. Most of those were relaxed by a learned potential and then loosely by DFT, which in a few left the potential's cell as it was.", "In our tests the cohesive energies of 22 transition metals missed by 0.4 eV per atom on average, and a compound carries its elements' errors in proportion.", "The density takes Tc's mass number as 98.", "A label such as I1 counts that element's sites, in the structure's order.", "The formation energy is relative to hcp Tc, solid I₂ and Cl₂ molecules.", "Our list of phases has no other structure of this formula, so none was compared.", "Technetium has no stable isotope, so this crystal is radioactive.", "Without a U, the gap in r²SCAN+rVV10 of a compound with moments on an open d shell can be several times too narrow.", "r²SCAN+rVV10 can choose the wrong magnetic order, or give one to a crystal that really has none."], "structure": {"cell": {"a": 7.388, "b": 8.098, "c": 9.371}, "sites": [["Tc", "4e", 0.2144, 0, 0], ["I", "4i", 0, 0, 0.2311], ["I", "4j", 0.5, 0, 0.1923], ["Cl", "8n", 0.226, 0.2869, 0]], "relaxed_in": "r²SCAN+rVV10", "before_relaxation": {"source": "a calculated one from the Alexandria database", "space_group": "Immm", "cell": {"a": 7.178, "b": 8.625, "c": 10.425}, "sites": [["Tc", "4e", 0.195, 0, 0], ["I", "4i", 0, 0, 0.2176], ["I", "4j", 0.5, 0, 0.1722], ["Cl", "8n", 0.2166, 0.2681, 0]]}}, "values": {"formation_energy_eV_per_atom": -0.616, "energy_above_hull_meV_per_atom": 11, "cohesive_energy_eV_per_atom": 3.05, "band_gap_eV": 0.91, "gap_is_direct": false, "least_direct_gap_eV": 1.0, "density_g_per_cm3": 5.01, "volume_Å3_per_atom": 28.03, "magnetic_order": "antiferromagnetic", "kind_of_order_is_decided_in_this_method": true, "net_moment_μB_per_formula_unit": 0.0, "formation_energy_with_spin_orbit_eV_per_atom": -0.614, "band_gap_with_spin_orbit_eV": 0.96, "dimensions_of_bonding": 1, "is_polar": false, "nearest_neighbours_Å": {"Tc–Cl": 2.32, "Tc–I": 2.68}, "neighbours": {"Tc": "2 Cl at 2.32 Å (176° apart), 4 I (2 at 2.68 and 2 at 2.77 Å) and 1 Tc at 3.17 Å [TcCl₂I₄ octahedron, angles 81 to 108°]", "I1": "2 Tc at 2.68 Å (72° apart)", "I2": "2 Tc at 2.77 Å (99° apart)", "Cl": "1 Tc at 2.32 Å"}, "lowest_mixture_of_other_formulas": [{"formula": "TcCl4", "space_group": "Pbca", "share_of_atoms": 0.5, "formation_energy_eV_per_atom": -1.039, "structure_is_from": "the Materials Project"}, {"formula": "TcI4", "space_group": "Pbca", "share_of_atoms": 0.5, "formation_energy_eV_per_atom": -0.215, "structure_is_by_analogy": true}], "energy_above_that_mixture_meV_per_atom": 11}, "notes_on_the_results": {"notes": ["DFT reaches this structure both by itself and after a learned potential has taken the relaxation's first steps. No distortion of lower symmetry was looked for, except any that an order of spins or orbitals brings, so the crystal may be unstable against one.", "Through its 4 I and 2 Cl, Tc shares edges with 2 Tc.", "The strongest bonds, judged by their lengths, form chains, and the shortest contact between those is Cl–Cl at 3.45 Å.", "The band gap is indirect, from the zone-boundary point k = (0, 0, 1) to Γ. The least direct gap lies at the zone-boundary point k = (0, 0, 1). Here k is in the reciprocal axes of the conventional cell."]}, "run_times": {"relaxation_and_ground_state": ["The learned potential PET-MAD, first guess at the structure, which DFT may not use (10 atoms): 16 s on 4 vCPUs (Intel Xeon).", "r²SCAN+rVV10 single point, 7 runs (10 atoms): from 8 s (4×4×4 k-mesh, light settings) to 13 s (4×4×4 k-mesh, spin-polarised, light settings) on 4 vCPUs (Intel Xeon), summing to 79 s.", "r²SCAN+rVV10 single point, 14 runs (spin-polarised): from 5 s (10 atoms, 96 k-points, light settings) to 17 s (20 atoms, 64 k-points, light settings) on 16 vCPUs, summing to 2.2 min.", "r²SCAN+rVV10 relaxation, 9 runs (10 atoms, spin-polarised): from 7 s (45 k-points, 2 steps) to 40 s (4×4×4 k-mesh, 9 steps) on 16 vCPUs (Intel Xeon), summing to 2.6 min.", "r²SCAN+rVV10 single point with band energies, 3 runs (10 atoms, 5×5×5 k-mesh, spin-polarised): from 20 s (bands at 25 k-points) to 39 s (bands at 91 k-points) on 16 vCPUs (Intel Xeon), summing to 80 s.", "r²SCAN+rVV10 single point with band energies (10 atoms, 45 k-points, bands at 10 k-points, spin-polarised): 22 s on 4 vCPUs (Intel Xeon).", "r²SCAN+rVV10+SOC single point with band energies (10 atoms, 45 k-points, bands at 10 k-points): 24 s on 16 vCPUs (Intel Xeon).", "Together these used 1.9 vCPU-hours."]}}